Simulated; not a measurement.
{"formula": "YCr2O6", "space_group": "P-31m", "property": "relaxed structure and formation energy", "method": {"name": "r²SCAN+U (U = 1 eV on Cr)", "program": "dft", "known_error": "On oxides and halides with a U in our tests, it missed measured formation enthalpies by 0.03 eV per atom and volumes by 1% on average. Its competing phases and elements may have used any of our builds. Put on one zero, their energies agreed within 0.13 meV per atom in nine of ten, but about one magnetic run in fifty ended in another state."}, "notes": ["A learned potential took the relaxation's first steps, and DFT finished it. No distortion of lower symmetry was looked for, except any that an order of spins or orbitals brings, so the crystal may be unstable against one.", "The hull is built from a list of measured and predicted phases of these elements, in the same method. Most of those were relaxed by a learned potential and then loosely by DFT, which in a few left the potential's cell as it was.", "The energies of the metals with a U, and of O₂, F₂ and Cl₂, each have a shift that is fitted to measured formation enthalpies.", "The states at the Fermi level are averaged over about 0.1 eV.", "The formation energy is relative to hcp Y (ferromagnetic in r²SCAN, unlike the real metal; the moments lower that metal by about 40 meV per Y atom), Cr's fitted energy and O₂'s fitted energy.", "Our list of phases has no other structure of this formula, so none was compared.", "r²SCAN+U can choose the wrong magnetic order, or give one to a crystal that really has none."], "caution": "Some of these results are doubtful; see the notes after them.", "values": {"formation_energy_eV_per_atom": -2.455, "energy_above_hull_meV_per_atom": 102, "band_gap_eV": 0.0, "states_at_fermi_level_per_eV_per_atom": 0.28, "unenhanced_sommerfeld_coefficient_mJ_per_K2_per_mol_of_atoms": 0.67, "density_g_per_cm3": 4.72, "volume_Å3_per_atom": 11.28, "magnetic_order": "ferromagnetic", "kind_of_order_is_decided_in_this_method": true, "net_moment_μB_per_formula_unit": 3.0, "dimensions_of_bonding": 3, "is_polar": false, "nearest_neighbours_Å": {"Cr–O": 1.87, "Y–O": 2.29}, "neighbours": {"Y": "6 O at 2.29 Å [YO₆ octahedron]", "Cr": "6 O at 1.87 Å [CrO₆ octahedron, angles 81 to 95°]", "O": "2 Cr at 1.87 Å (99° apart) and 1 Y at 2.29 Å"}, "shortest_distances_of_other_pairs_Å": {"Cr–Cr": 2.86, "Y–Cr": 3.73}, "lowest_mixture_of_other_formulas": [{"formula": "Y2Cr3O12", "space_group": "Pba2", "share_of_atoms": 0.63, "formation_energy_eV_per_atom": -2.413, "structure_is_by_analogy": true}, {"formula": "Cr2O3", "space_group": "R-3c", "share_of_atoms": 0.185, "formation_energy_eV_per_atom": -2.375, "structure_is_from": "the Materials Project"}, {"formula": "YCrO3", "space_group": "Pnma", "share_of_atoms": 0.185, "formation_energy_eV_per_atom": -3.226, "structure_is_from": "the Materials Project"}], "energy_above_that_mixture_meV_per_atom": 102}, "structure": {"cell": {"a": 4.946, "c": 4.793}, "sites": [["Y", "1a", 0, 0, 0], ["Cr", "2d", "1/3", "2/3", 0.5], ["O", "6k", 0.3721, 0, 0.2838]], "relaxed_in": "r²SCAN+U (U = 1 eV on Cr)", "before_relaxation": {"source": "a calculated one from the Open Quantum Materials Database", "space_group": "P-31m", "cell": {"a": 4.974, "c": 4.768}, "sites": [["Y", "1a", 0, 0, 0], ["Cr", "2d", "1/3", "2/3", 0.5], ["O", "6k", 0.3698, 0, 0.281]]}}, "notes_on_the_results": {"notes": ["Through its 6 O, Y shares corners with 12 Cr. Through its 6 O, Cr shares edges with 3 Cr, and corners with 6 Y.", "The Cr ions lie on a symmetry axis and, by a rough count from the net moment, may have their d level partly filled, and no run started from a Jahn–Teller distortion that alternates from ion to ion. So r²SCAN+U could have missed a gap that needs such a distortion, or an order of the orbitals or charges.", "Occupations of the d shells' natural orbitals, out of 1 for each spin, with U = 1 eV on Cr: Cr, majority 0.81, 0.71 × 2, 0.42 × 2 and minority 0.34 × 2, 0.17 × 2, 0.15.", "The electrons with a U may settle in several states, and this is the lowest that a search found in this cell.", "It has no gap, as the valence and conduction bands overlap, by at least 0.49 eV.", "The crystal comes out as a metal with its U, which suits insulators: a U favours moments, and an order of charges or orbitals that would open a gap can be missed."]}, "run_times": {"relaxation_and_ground_state": ["The learned potential PET-OMat, first guess at the structure, which DFT may not use (9 atoms): 7 s on 4 vCPUs (AMD EPYC).", "r²SCAN+U single point, 17 runs: from 4 s to 17 s (both of those: 9 atoms, 96 k-points, spin-polarised) on 4 vCPUs, summing to 2.4 min.", "r²SCAN+U single point, 10 runs (spin-polarised): from 8 s (18 atoms, 108 k-points, light settings) to 48 s (36 atoms, 300 k-points) on 16 vCPUs (AMD EPYC), summing to 2.5 min.", "r²SCAN+U search for the lowest filling of the orbitals, 2 runs (9 atoms, 3×3×3 k-mesh, spin-polarised, light settings): 3 to 8 s each on 4 vCPUs (AMD EPYC).", "r²SCAN+U relaxation, 5 runs (spin-polarised): from 13 s (9 atoms, 8×8×8 k-mesh, 6 steps) to 1.8 min (18 atoms, 245 k-points, 10 steps) on 16 vCPUs (AMD EPYC), summing to 3.2 min.", "r²SCAN+U single point, 4 runs (spin-polarised, light settings): from 9 s (18 atoms, 108 k-points) to 22 s (9 atoms, 6×6×6 k-mesh) on 4 vCPUs (AMD EPYC), summing to 63 s.", "r²SCAN+U single point with band energies, 5 runs (9 atoms, 1,200 k-points, spin-polarised): from 10 s (bands at 52 k-points) to 29 s (bands at 918 k-points) on 16 vCPUs (AMD EPYC), summing to 77 s.", "Together these used 2.1 vCPU-hours."]}}